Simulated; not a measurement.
{"formula": "Pt2InGe2", "space_group": "C2/m", "property": "electric field gradients and quadrupole couplings", "method": {"name": "r²SCAN", "program": "dft", "known_error": "These runs use's own PAW data, which differ from the ground state's."}, "notes": ["The gradients are for atoms at rest. Vzz is the tensor's principal value of largest size. A coupling is the size of eQVzz/h, for the isotope's tabulated quadrupole moment Q (Stone, IAEA, INDC(NDS)-0833, 2021).", "Spin–orbit coupling is left out, which can move the gradients at and beside Pt and In. In our tests it moved some heavy elements' by next to nothing, and Bi's in Bi₂Se₃ by over half.", "We haven't compared a gradient at Pt with measurement, so the known error doesn't cover it."], "caution": "Some of these results are doubtful; see the notes after them.", "structure": {"cell": {"a": 5.834, "b": 7.023, "c": 4.887, "beta": 112.14}, "sites": [["Pt", "4g", 0, 0.2018, 0], ["In", "2c", 0, 0, 0.5], ["Ge", "4i", 0.399, 0, 0.2219]], "relaxed_in": "r²SCAN", "starting_structure": "a calculated one from the Alexandria database"}, "values": {"sites": {"Pt": {"Vzz_1e21_V_per_m2": -14.0, "asymmetry": 0.94, "Vzz_axis": "along b"}, "In": {"Vzz_1e21_V_per_m2": -22.8, "asymmetry": 0.75, "isotope": "115In", "quadrupole_coupling_size_MHz": 426, "highest_NQR_line_MHz": 67.6}, "Ge": {"Vzz_1e21_V_per_m2": 6.04, "asymmetry": 0.64, "isotope": "73Ge", "quadrupole_coupling_size_MHz": 28.6, "highest_NQR_line_MHz": 4.61}}}, "ground_state": {"method": "r²SCAN", "program": "dft", "energy_above_hull_meV_per_atom": 109, "magnetic_order": "none"}, "notes_on_the_results": {"notes": ["By Löwdin's projections in the DFT code, Pt's d orbitals hold 9.01 electrons, and dxy + dx²−y² − (dxz + dyz)/2 − dz² is +0.10, with z along the axis of Vzz. These counts move charge from anions to cations, so they compare only between sites with like neighbours, and to about 0.03 electron. A positive imbalance makes Vzz more positive, but uneven p orbitals, which aren't counted, often outweigh it.", "The gradient at Pt is what is left of large parts that cancel.", "At In and Ge, a coarser mesh of k-points may change the gradient by up to a quarter, or by 0.04 × 10²¹ V/m² where it is small.", "Where the asymmetry is near 1, Vzz's sign and axis say little."]}, "run_times": {"this_property": ["r²SCAN single point with electric field gradients (5 atoms, 4,536 k-points): 3.1 min on 4 vCPUs (Intel Xeon).", "r²SCAN single point with electric field gradients on a coarser k-mesh as a check (5 atoms, 2,156 k-points): 74 s on 4 vCPUs (Intel Xeon).", "r²SCAN single point (5 atoms, 968 k-points): 37 s on 4 vCPUs (Intel Xeon).", "Together these used 20 vCPU-minutes."]}}